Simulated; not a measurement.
{"formula": "BaPdAuZn", "space_group": "R3m", "property": "relaxed structure and formation energy", "method": {"name": "r²SCAN", "program": "dft", "known_error": "On alloys and other crystals with few anions or none in our tests, it missed measured formation enthalpies by 0.05 eV per atom and volumes by 1.5% on average. Its competing phases and elements may have used any of our builds. Put on one zero, their energies agreed within 0.13 meV per atom in nine of ten, but about one magnetic run in fifty ended in another state."}, "notes": ["A learned potential took the relaxation's first steps, and DFT finished it. No distortion of lower symmetry was looked for, except any that an order of spins or orbitals brings, so the crystal may be unstable against one.", "The values with spin–orbit coupling rest on a further run, with no atom moved. All the others leave it out.", "The hull is built from a list of measured and predicted phases of these elements, in the same method. Most of those were relaxed by a learned potential and then loosely by DFT, which in a few left the potential's cell as it was.", "In our tests the cohesive energies of 22 transition metals missed by 0.4 eV per atom on average, and a compound carries its elements' errors in proportion.", "The states at the Fermi level are averaged over about 0.1 eV.", "The formation energy is relative to bcc Ba, fcc Pd (ferromagnetic in r²SCAN, unlike the real metal; the moments lower that metal by about 10 meV per Pd atom), fcc Au and hcp Zn.", "Our list of phases has no other structure of this formula, so none was compared."], "values": {"formation_energy_eV_per_atom": -0.622, "energy_above_hull_meV_per_atom": 70, "cohesive_energy_eV_per_atom": 3.38, "band_gap_eV": 0.0, "states_at_fermi_level_per_eV_per_atom": 0.3, "unenhanced_sommerfeld_coefficient_mJ_per_K2_per_mol_of_atoms": 0.71, "density_g_per_cm3": 8.6, "volume_Å3_per_atom": 24.43, "magnetic_order": "none", "formation_energy_with_spin_orbit_eV_per_atom": -0.623, "band_gap_with_spin_orbit_eV": 0.0, "states_at_fermi_level_with_spin_orbit_per_eV_per_atom": 0.32, "dimensions_of_bonding": 3, "is_polar": true, "nearest_neighbours_Å": {"Pd–Zn": 2.62, "Au–Zn": 2.68, "Ba–Pd": 3.31}, "neighbours": {"Ba": "4 Pd (1 at 3.31 and 3 at 3.45 Å), 4 Au (1 at 3.34 and 3 at 3.43 Å) and 6 Zn (3 at 3.71 and 3 at 3.91 Å)", "Pd": "3 Zn at 2.62 Å, 3 Au at 2.81 Å and 4 Ba (1 at 3.31 and 3 at 3.45 Å)", "Au": "3 Zn at 2.68 Å, 3 Pd at 2.81 Å and 4 Ba (1 at 3.34 and 3 at 3.43 Å)", "Zn": "3 Pd at 2.62 Å, 3 Au at 2.68 Å and 6 Ba (3 at 3.71 and 3 at 3.91 Å)"}, "lowest_mixture_of_other_formulas": [{"formula": "BaAu", "space_group": "Pnma", "share_of_atoms": 0.5, "formation_energy_eV_per_atom": -0.789, "structure_is_from": "the Materials Project"}, {"formula": "PdZn", "space_group": "P4/mmm", "share_of_atoms": 0.5, "formation_energy_eV_per_atom": -0.596, "structure_is_from": "the Materials Project"}], "energy_above_that_mixture_meV_per_atom": 70}, "structure": {"cell": {"a": 4.495, "c": 16.758}, "sites": [["Ba", "3a", 0, 0, 0], ["Pd", "3a", 0, 0, 0.1976], ["Au", "3a", 0, 0, 0.8004], ["Zn", "3a", 0, 0, 0.5081]], "relaxed_in": "r²SCAN", "before_relaxation": {"source": "a calculated one from the Alexandria database", "space_group": "R3m", "cell": {"a": 4.552, "c": 16.822}, "sites": [["Ba", "3a", 0, 0, 0], ["Pd", "3a", 0, 0, 0.1986], ["Au", "3a", 0, 0, 0.7998], ["Zn", "3a", 0, 0, 0.5096]]}}, "notes_on_the_results": {"notes": ["No lower state came from starting with parallel spins."]}, "run_times": {"relaxation_and_ground_state": ["The learned potential PET-MAD, first guess at the structure, which DFT may not use (4 atoms): 18 s on 4 vCPUs (AMD EPYC).", "r²SCAN single point, 4 runs (4 atoms): from 5 s (320 k-points, light settings) to 15 s (320 k-points, spin-polarised, light settings) on 4 vCPUs, summing to 39 s.", "r²SCAN relaxation (4 atoms, 448 k-points, 5 steps): 19 s on 4 vCPUs (Intel Xeon).", "r²SCAN relaxation (4 atoms, 2,560 k-points, 5 steps): 19 s on 16 vCPUs (Intel Xeon).", "r²SCAN single point with band energies (4 atoms, 500 k-points, bands at 264 k-points): 16 s on 4 vCPUs (AMD EPYC).", "r²SCAN single point with density of states (4 atoms, 1,600 k-points): 26 s on 4 vCPUs (AMD EPYC).", "r²SCAN+SOC single point with density of states (4 atoms, 1,600 k-points): 34 s on 16 vCPUs (Intel Xeon).", "Together these used 22 vCPU-minutes."]}}